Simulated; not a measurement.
{"formula": "NbB2", "space_group": "I4_1/amd", "property": "orbital make-up of the electronic states", "method": {"name": "r²SCAN, with Löwdin's projections of the states", "program": "our DFT code", "known_error": "In our tests on 61 crystals, our DFT code and VASP agreed within 0.05 eV on a centre and 1 point on a share nine times in ten, but another choice of orbitals often changes a share by 10 to 60% of itself, and typically moves a centre by 0.1 eV, or by 0.3 for an early metal's d and 0.7 for a metal's p."}, "notes": ["Our DFT code projects the states on free atoms' orbitals, made orthogonal by Löwdin's method, and our own script averages over energy, so counts and shares are approximate.", "A shell's centre is the mean energy of the middle 80% of its filled states, over all its element's atoms, and its marks are the means around their 10% and 90% points. Its count includes its share of the bonds, so a formally empty shell has one too.", "Energies are from the Fermi level, and states are counted down to −17 eV. A shell may have gaps between its marks, so its centre is a mean and needn't be a level. Weight in a distant band can pull a mark far out, and the centre too.", "Densities of states are of both spins, and are converged to about 5%, except beside narrow peaks and in dips. Those at the Fermi level are averaged over about 0.1 eV, so beside a steep edge they take in its tail.", "The rest of the states lies in shells that aren't named, such as most elements' outer s, or in no orbital, as between the atoms. Most metals' empty p shells aren't projected on, so their neighbours' counts and shares take in part of that weight."], "caution": "The crystal's structure or ground state is in some doubt; see the notes after the results.", "values": {"filled_shells": {"Nb 4d": {"electrons_per_atom": 4.1, "centre_eV": -4.66, "lower_mark_eV": -10.1, "upper_mark_eV": -0.8}, "B 2p": {"electrons_per_atom": 2.4, "centre_eV": -6.13, "lower_mark_eV": -10.7, "upper_mark_eV": -3.2}}, "states_at_the_fermi_level_per_eV_per_atom": 0.33, "mean_states_per_eV_per_atom_in_ranges_from_the_fermi_level": {"−1.5 to 0 eV": 0.21, "−0.3 to 0 eV": 0.3, "0 to 0.3 eV": 0.35, "0 to 1.5 eV": 0.38}, "shares_at_the_fermi_level_percent": {"Nb 4d": 72, "B 2p": 23, "the rest": 4}, "states_at_the_fermi_level_per_eV_per_atom_of_its_element": {"Nb 4d": 0.73, "B 2p": 0.12}}, "structure": {"origin_choice": 2, "cell": {"a": 3.201, "c": 10.79}, "sites": [["Nb", "4a", 0, 0.75, 0.125], ["B", "8e", 0, 0.25, 0.2918]], "relaxed_in": "r²SCAN", "starting_structure": "a calculated one from the Alexandria database"}, "ground_state": {"method": "r²SCAN", "program": "our DFT code", "energy_above_hull_meV_per_atom": 19, "magnetic_order": "none"}, "notes_on_the_results": {"notes": ["Within 1.5 eV of the Fermi level the density of states, per eV and atom and averaged over about 0.1 eV, is highest (0.49) at the upper end of that range. Within 1.5 eV of the Fermi level it is lowest (0.10) at the lower end of that range.", "The remaining notes are on the crystal's structure and ground state.", "Another structure of this formula, one from the Materials Project in space group P6/mmm, lies 17 meV per atom below the crystal."]}, "run_times": {"this_property": ["Our DFT code, r²SCAN single point with density of states (6 atoms, 12×12×12 k-mesh, 21×21×21 k-mesh for the density of states): 11 s on 16 vCPUs (AMD EPYC)."]}}